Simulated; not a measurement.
{"formula": "Zr2PdPt", "space_group": "Pmn2_1", "property": "Bader charges", "method": {"name": "r²SCAN, with Bader's analysis of the density", "program": "our DFT code", "known_error": "In our tests on over 100 crystals, our DFT code's and VASP's mean charges of an element differed by 0.01 e in the median, and by about 0.3 e at most, in perchlorates, where our DFT code's match a calculation with all the electrons."}, "notes": ["A Bader charge is not an oxidation state: in a salt it's usually smaller, and in an alloy it also counts how the atoms share the space.", "Our own script averages the atoms' charges, and gives any maximum of the density on a bond between two like atoms of a non-metal or metalloid to those atoms.", "Electrons between the atoms, as in an electride, count as an atom's unless the density has a maximum there.", "The values leave out spin–orbit coupling."], "values": {"mean_charges_e": {"Zr": 1.7, "Pd": -1.41, "Pt": -1.98}, "mean_basin_volumes_Å3": {"Zr": 14.1, "Pd": 22.2, "Pt": 25.8}}, "structure": {"cell": {"a": 4.389, "b": 6.398, "c": 5.428}, "sites": [["Zr", "2a", 0, 0.069, 0], ["Zr", "2a", 0, 0.574, 0.2116], ["Pd", "2a", 0, 0.701, 0.6966], ["Pt", "2a", 0, 0.2076, 0.5134]], "relaxed_in": "r²SCAN", "starting_structure": "a guess, made by putting other elements into another crystal's structure, and relaxing or resizing it with learned potentials"}, "ground_state": {"method": "r²SCAN", "program": "our DFT code", "energy_above_hull_meV_per_atom": 8, "magnetic_order": "none"}, "notes_on_the_results": {"notes": ["The remaining notes are on the crystal's structure and ground state.", "The crystal lies 8 meV per atom above another structure of this formula, one from OQMD in space group Amm2."]}, "run_times": {"this_property": ["Our DFT code, r²SCAN single point with Bader charges (8 atoms, 588 k-points): 52 s on 4 vCPUs (AMD EPYC)."]}}